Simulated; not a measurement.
{"formula": "Ca2HgUS6", "space_group": "R3", "property": "band gap", "method": {"name": "HSE06, without phonons or spin–orbit coupling, but for the values that name the coupling", "program": "dft", "known_error": "In our three tests on gaps that end in an empty f level, HSE06 without spin–orbit coupling lay 0 to 1.1 eV above the measured optical gap."}, "notes": ["HSE06's band edges were sought on its k-mesh, at points where the ground state's bands lie at or near their edges, and where its own levels pointed to a narrower gap. So a place that symmetry doesn't fix is usually taken from those bands, and is only rough.", "The change that spin–orbit coupling makes to the gap is from HSE06 made self-consistent with it.", "Coordinates of k are in the reciprocal axes of the conventional cell."], "structure": {"cell": {"a": 6.877, "c": 18.718}, "sites": [["Ca", "3a", 0, 0, 0], ["Ca", "3a", 0, 0, 0.4796], ["Hg", "3a", 0, 0, 0.2256], ["U", "3a", 0, 0, 0.7988], ["S", "9b", 0.0428, 0.3495, 0.3936], ["S", "9b", 0.0433, 0.6736, 0.5567]], "relaxed_in": "r²SCAN+rVV10", "starting_structure": "a calculated one from the Alexandria database"}, "values": {"band_gap_eV": 2.37, "gap_type": "indirect", "valence_top_at": "near k = (0, 0, 0.75)", "conduction_bottom_at": "zone-boundary point k = (0.5, 0, 0.5)", "least_direct_gap_eV": 2.44, "least_direct_gap_at": "near k = (0, 0, 0.75)", "band_gap_with_spin_orbit_eV": 2.14, "gap_type_with_spin_orbit": "indirect, but nearly direct", "least_direct_gap_with_spin_orbit_eV": 2.17}, "ground_state": {"method": "r²SCAN+rVV10", "program": "dft", "energy_above_hull_meV_per_atom": 136, "band_gap_eV": 1.28, "band_gap_with_spin_orbit_eV": 1.09, "magnetic_order": "none"}, "run_times": {"this_property": ["HSE06 single point (10 atoms, 4×4×4 k-mesh): 55 s on 16 vCPUs (Intel Xeon).", "HSE06 single point with band energies (10 atoms, 16 k-points, bands at 3 k-points): 48 s on 16 vCPUs (Intel Xeon).", "HSE06+SOC single point with band energies (10 atoms, 16 k-points, bands at 3 k-points): 2.9 min on 16 vCPUs (Intel Xeon).", "Together these used 74 vCPU-minutes."]}}